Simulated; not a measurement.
{"formula": "GeSb2Te4", "space_group": "R3m", "property": "Bader charges", "method": {"name": "r²SCAN+rVV10, with Bader's analysis of the density", "program": "our DFT code", "known_error": "In our tests on over 100 crystals, our DFT code's and VASP's mean charges of an element differed by 0.01 e in the median, and by about 0.3 e at most, in perchlorates, where our DFT code's match a calculation with all the electrons."}, "notes": ["Sites are numbered by element in the order of the structure's list, and are given only where an element's atoms differ by 0.05 e or more.", "A Bader charge is not an oxidation state: in a salt it's usually smaller, and in an alloy it also counts how the atoms share the space.", "Our own script averages the atoms' charges, and gives any maximum of the density on a bond between two like atoms of a non-metal or metalloid to those atoms.", "The values leave out spin–orbit coupling.", "The remaining notes are on the crystal's structure and ground state.", "Without spin–orbit coupling, a narrow gap in r²SCAN+rVV10 of a compound of Sb, Te, Hg or Tl can be too wide as well as too narrow.", "With spin–orbit coupling a gap in r²SCAN+rVV10 is usually too narrow, so it needn't be nearer the real one than the gap without."], "caution": "The crystal's structure or ground state is in some doubt; see the notes after the results.", "structure": {"cell": {"a": 4.223, "c": 42.779}, "sites": [["Ge", "3a", 0, 0, 0], ["Sb", "3a", 0, 0, 0.2422], ["Sb", "3a", 0, 0, 0.4816], ["Te", "3a", 0, 0, 0.1081], ["Te", "3a", 0, 0, 0.3663], ["Te", "3a", 0, 0, 0.6164], ["Te", "3a", 0, 0, 0.8624]], "relaxed_in": "r²SCAN+rVV10", "starting_structure": "a calculated one from the Materials Project"}, "values": {"mean_charges_e": {"Ge": 0.37, "Sb": 0.57, "Te": -0.38}, "charges_of_unlike_sites_e": {"Te1": -0.32, "Te2": -0.37, "Te3": -0.35, "Te4": -0.49}, "mean_basin_volumes_Å3": {"Ge": 21.5, "Sb": 25.5, "Te": 36.9}}, "ground_state": {"method": "r²SCAN+rVV10", "program": "our DFT code", "energy_above_hull_meV_per_atom": 17, "magnetic_order": "none"}, "notes_on_the_results": {"notes": ["The remaining notes are on the crystal's structure and ground state.", "The crystal's relaxation moved far from the starting structure.", "Another structure of this formula, one from Alexandria in space group R-3m, lies 9 meV per atom below the crystal."]}, "run_times": {"this_property": ["Our DFT code, r²SCAN+rVV10 single point with Bader charges (7 atoms, 196 k-points): 17 s on 4 vCPUs (AMD EPYC)."]}}